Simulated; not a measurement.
{"formula": "Ca2PtCu3Al4", "space_group": "P-4m2", "property": "electric field gradients and quadrupole couplings", "method": {"name": "r²SCAN", "program": "dft", "known_error": "In our tests on 74 crystals, 83 quadrupole couplings of various elements lay typically 10% from the measured ones, and within 25% four times in five, though small ones can be far off."}, "notes": ["Spin–orbit coupling is left out, which can move the gradients at and beside Pt. In our tests it moved some heavy elements' by next to nothing, and Bi's in Bi₂Se₃ by over half."], "caution": "Some of these results are doubtful; see the notes after them.", "structure": {"cell": {"a": 4.156, "c": 10.404}, "sites": [["Ca", "2g", 0, 0.5, 0.251], ["Pt", "1a", 0, 0, 0], ["Cu", "1b", 0.5, 0.5, 0], ["Cu", "2g", 0, 0.5, 0.6343], ["Al", "1c", 0.5, 0.5, 0.5], ["Al", "1d", 0, 0, 0.5], ["Al", "2g", 0, 0.5, 0.872]], "relaxed_in": "r²SCAN", "starting_structure": "a calculated one from the Alexandria database"}, "values": {"sites": null}, "ground_state": {"method": "r²SCAN", "program": "dft", "energy_above_hull_meV_per_atom": 87, "magnetic_order": "none"}, "notes_on_the_results": {"notes": ["The gradients are for atoms at rest. Vzz is the tensor's principal value of largest size, in 10²¹ V/m², and η its asymmetry. A site's number counts its element's sites in the structure's order. None is given as a value, since a gradient at Pt didn't settle.", "The gradient at Pt didn't settle, since its Vzz of about −1.05 changes by 0.31 on a coarser mesh of k-points.", "Vzz at other sites: Ca +0.57, Cu1 +2.18, Cu2 +0.03, Al1 −0.46, Al2 −0.65, Al3 +1.42. Vzz at Cu2 is unsure, since it changes much with the k-points.", "At another element's site that isn't called unsure, a coarser mesh of k-points may change the gradient by up to a quarter, or by 0.04 × 10²¹ V/m² where it is small."]}, "run_times": {"this_property": ["r²SCAN single point with electric field gradients (10 atoms, 2,250 k-points, 800 eV cutoff): 82 s on 16 vCPUs (AMD EPYC).", "r²SCAN single point with electric field gradients (10 atoms, 1,014 k-points, 800 eV cutoff): 2.1 min on 4 vCPUs (AMD EPYC).", "Together these used 30 vCPU-minutes."]}}